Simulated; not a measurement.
{"formula": "Ti2CS", "space_group": "P6_3/mmc", "property": "Seebeck coefficient against doping and temperature", "of": {"carriers": "electrons"}, "method": {"name": "Boltzmann equation at a constant relaxation time, on r²SCAN's bands with spin–orbit coupling", "program": "The DFT code and BoltzTraP2 26.3.1", "known_error": "In our tests on six undoped semimetals at 300 K, it had the wrong sign in four, and missed the measured coefficients by 9 to 177 μV/K. In later tests with the DFT code on ScAs and WSi₂, whose bands overlap by over 1 eV, it had the right signs, and missed their small coefficients by up to 7 μV/K. Our only test on a doped crystal whose bands overlap by over 0.1 eV in r²SCAN was Cu₃SbSe₄, which is really a semiconductor, and there it missed measured coefficients by up to 340 μV/K. Our checks add no k-points between the lines that a note describes, so a value can occasionally be off by several times what they show, above all where many bands cross near an edge, as in a supercell. The valence and conduction bands come so close near the Fermi level that the interpolation may not follow them, which our checks wouldn't show. That can put the mean conductivities about 10% off, the first set's mean coefficients about 10% or 10 μV/K, whichever is more, and the other values perhaps further."}, "notes": ["Each mass is that of one parabolic band with as many electrons and the same conductivity or Seebeck coefficient. Those are of the electrons alone, and count the undoped crystal's own among them.", "The values without an axis are for grains of all orientations side by side.", "While one sign of carrier conducts, the coefficient depends on how the relaxation time changes with energy, and not on its length. The second set of values has scattering in proportion to the density of states, which in doped crystals missed measurements by more, nearly always falling short, and sometimes had the wrong sign. Among undoped semimetals it had the measured sign in CoSi, NbP, NbAs, TaAs and ScAs, but on r²SCAN's bands not in Fe₂VAl.", "Doping only moves the Fermi level in the static crystal's bands, which is crude at 10²¹ per cm³. Phonon drag and polarons are left out, and whether the crystal can be so doped or so heated isn't calculated."], "caution": "Some of these results are doubtful; see the notes after them.", "structure": {"cell": {"a": 3.203, "c": 11.222}, "sites": [["Ti", "4f", "1/3", "2/3", 0.599], ["C", "2a", 0, 0, 0], ["S", "2c", "1/3", "2/3", 0.25]], "relaxed_in": "r²SCAN", "starting_structure": "a measured one from the Crystallography Open Database"}, "values": {"net_doping_per_cm3": [1e+18, 1e+19, 1e+20, 1e+21], "seebeck_coefficient_microvolt_per_K": {"300 K": [-21, -21, -22, -25], "600 K": [-27, -27, -28, -36], "900 K": [-27, -28, -29, -38]}, "seebeck_coefficient_with_scattering_by_density_of_states_microvolt_per_K": {"300 K": [-2, -2, -2, -2], "600 K": [-2, -2, -2, -4], "900 K": [0, 0, -1, -5]}, "seebeck_coefficient_by_axis_microvolt_per_K": {"a": {"300 K": [-19, -19, -20, -24], "600 K": [-23, -23, -24, -33], "900 K": [-21, -21, -22, -33]}, "c": {"300 K": [-27, -27, -27, -26], "600 K": [-41, -41, -41, -42], "900 K": [-48, -48, -48, -51]}}, "conductivity_over_relaxation_time_1e18_per_ohm_m_s": {"300 K": [150, 150, 150, 170], "600 K": [160, 160, 160, 180], "900 K": [170, 170, 170, 180]}, "conductivity_over_relaxation_time_by_axis_1e18_per_ohm_m_s": {"a": {"300 K": [160, 160, 160, 190], "600 K": [170, 170, 170, 190], "900 K": [190, 190, 190, 200]}, "c": {"300 K": [120, 120, 120, 140], "600 K": [120, 120, 120, 140], "900 K": [130, 130, 130, 140]}}, "undoped_seebeck_coefficient_microvolt_per_K": {"300 K": -21, "600 K": -27, "900 K": -27}, "undoped_seebeck_coefficient_with_scattering_by_density_of_states_microvolt_per_K": {"300 K": -2, "600 K": -2, "900 K": 0}, "undoped_seebeck_coefficient_by_axis_microvolt_per_K": {"a": {"300 K": -19, "600 K": -23, "900 K": -21}, "c": {"300 K": -27, "600 K": -41, "900 K": -48}}, "undoped_conductivity_over_relaxation_time_1e18_per_ohm_m_s": {"300 K": 150, "600 K": 160, "900 K": 170}, "undoped_conductivity_over_relaxation_time_by_axis_1e18_per_ohm_m_s": {"a": {"300 K": 160, "600 K": 170, "900 K": 190}, "c": {"300 K": 120, "600 K": 120, "900 K": 130}}, "undoped_carriers_of_each_sign_per_cm3": {"300 K": 9.2e+20, "600 K": 1.2e+21, "900 K": 1.5e+21}, "fermi_level_above_the_conduction_band_bottom_eV": {"300 K": [0.36, 0.36, 0.37, 0.41], "600 K": [0.35, 0.35, 0.36, 0.4], "900 K": [0.35, 0.35, 0.35, 0.39]}, "conductivity_mass_in_electron_masses": {"300 K": [0.3, 0.3, 0.3, 0.37], "600 K": [0.36, 0.36, 0.37, 0.42], "900 K": [0.43, 0.44, 0.44, 0.48]}, "seebeck_mass_in_electron_masses": {"300 K": [1.9, 1.9, 1.9, 2.1], "600 K": [1.9, 1.9, 1.9, 2.0], "900 K": [1.9, 1.9, 1.9, 2.0]}, "highest_power_factor_over_relaxation_time_1e10_W_per_m_K2_s": {"300 K": 10, "600 K": 22, "900 K": 26}, "doping_at_that_power_factor_per_cm3": {"300 K": 1e+21, "600 K": 1e+21, "900 K": 1e+21}, "seebeck_coefficient_at_that_power_factor_microvolt_per_K": {"300 K": -25, "600 K": -36, "900 K": -38}, "overlap_of_these_bands_eV": 0.96}, "ground_state": {"method": "r²SCAN", "program": "dft", "energy_above_hull_meV_per_atom": 0, "magnetic_order": "none"}, "notes_on_the_results": {"notes": ["The undoped crystal's own electrons and holes change the coefficient by 10 μV/K or more up to 10²¹ per cm³ at 300 K, up to 10²¹ at 600 K and up to 10²¹ at 900 K, and the second set's often at heavier doping and lower temperature too. Those values hang on the overlap, and on giving electrons and holes the same relaxation time. r²SCAN can close a real gap.", "The bands have an overlap of 0.96 eV, against an overlap of 0.90 eV without spin–orbit coupling. A narrow gap or an overlap can change much with the method, and these results with it.", "Within 0.3 eV of their bottom, the conduction bands have minima at a point near k = (0.19, 0.19, 0) (6 valleys), at Γ (one valley, 0.18 eV higher), at a point near k = (0.13, 0.13, 0.08) (12 valleys, 0.24 eV higher), at a point near k = (0.08, 0.08, 0.25) (12 valleys, 0.26 eV higher) and further off at other points. Here k is in the reciprocal axes of the conventional cell. Valleys with a barrier of under 15 meV between them count as one. Where two bands cross, the interpolation can make the crossing look like a valley.", "The sums count the calculated bands' states within 1.2 eV of the band edges, with BoltzTraP2's limit on the Fermi function's argument (fd._FD_XMAX) set to 60. For the second set, our script finds the mean squared velocity at each energy in bins of 0.005 meV, on up to eight randomly shifted k-meshes.", "BoltzTraP2 interpolated the bands from 2,989 k-points that symmetry leaves distinct, and misses further points in and around the overlap by about 2 meV. The crystal's lattice planes lie up to 11.2 Å apart, so each k-point near a band edge was put on a line of 16 across the zone, at right angles to those planes. As a check, the sums were repeated with lines of half as many, and with a Fourier series that is smoother from one line to the next, and on a coarser mesh of the interpolated bands, each time with other random shifts. That changes the given tables of Seebeck coefficients and conductivities by 3% or less, with a coefficient's size taken as at least 86 μV/K and at most 500.", "If the real crystal has a gap, even HSE06 may leave it too narrow or closed, since the structure was relaxed without one, which can move the bonds that set it.", "The undoped values hang on the overlap, and the coefficient above all on the assumption that electrons and holes have the same relaxation time.", "The highest power factor is sought among the dopings of 10¹⁷ to 10²¹ per cm³ that give the coefficient the carriers' own sign, and leave the Fermi level within 0.5 eV of the overlap. At 300, 600 and 900 K it is still rising at one of those limits. At 300, 600 and 900 K its coefficient is under 100 μV/K in size, so the carriers' own conduction of heat would leave a poor thermoelectric."]}, "run_times": {"this_property": ["r²SCAN+SOC single point with band energies, 4 runs (8 atoms, 676 k-points): from 13 s (bands at 57 k-points) to 23 s (bands at 224 k-points) on 16 vCPUs (AMD EPYC), summing to 79 s.", "r²SCAN+SOC single point with band energies, 10 runs (8 atoms, 676 k-points, bands at 226 k-points): 39 s to 3.8 min each on 4 vCPUs (Intel Xeon), summing to 19 min.", "BoltzTraP2, band interpolation and Boltzmann transport, 3 runs (8 atoms, 12 bands): from 5.9 min (2,473 irreducible k-points) to 7.0 min (2,989 irreducible k-points) on 16 vCPUs, summing to 19 min.", "BoltzTraP2, band interpolation and Boltzmann transport (8 atoms, 12 bands, 2,989 irreducible k-points): 3.9 min on 4 vCPUs (AMD EPYC).", "BoltzTraP2, band interpolation and search for valleys (8 atoms, 12 bands, 735 irreducible k-points): 65 s on 4 vCPUs (AMD EPYC).", "Together these used 7.1 vCPU-hours."]}}